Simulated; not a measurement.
{"formula": "SrLa2Zn", "space_group": "P4/mmm", "property": "optical response and colour of a metal", "method": {"name": "r²SCAN", "program": "dft", "known_error": "In our tests on 21 metals, its reflectance near 633 nm missed the measured one by 4 percentage points in the median, but by 19 to 28 in copper, TiN and AuAl₂, and in an earlier test by 38 in VN."}, "notes": ["The spectrum is that of independent particles, without local fields or spin–orbit coupling. The free electrons' damping isn't calculated, but taken as 0.1 eV. The transitions between bands are smeared by 0.1 eV, and their lifetimes, which would smooth peaks and dips, are left out.", "A reflectance is a flat surface's at normal incidence, and the colour is that of its mirror reflection in daylight. They and ε are means over polarisations. The film is free-standing and has that mean ε, and the sunlight is AM1.5G. The sphere is far smaller than the wavelength, and a value for a range is a mean over photon energy. The dip is the lowest clear local minimum from 390 to 750 nm, and its place is only rough.", "r²SCAN misplaces the f levels of La, so the transitions from or to them are unreliable.", "The lowest plasmon is taken as the first energy at which ε₁ rises through zero with an ε₂ under 2, or under 5 if that zero is sharp. The strongest peak of energy loss can lie far higher. Over 8 eV ε₁ often grazes zero, so the plasmon can be many eV wide, and another zero could have counted. Its energy hasn't been tested against measurement."], "structure": {"cell": {"a": 3.904, "c": 9.732}, "sites": [["Sr", "1a", 0, 0, 0], ["La", "2h", 0.5, 0.5, 0.337], ["Zn", "1b", 0, 0, 0.5]], "relaxed_in": "r²SCAN", "starting_structure": "a calculated one from the Alexandria database"}, "values": {"unscreened_plasma_energy_of_free_electrons_eV": 3.18, "least_unscreened_plasma_energy_over_polarisations_eV": 2.92, "polarisation_of_plasmon_and_onset": "along c", "lowest_plasmon_eV": 10.33, "interband_onset_eV": null, "reflectance_percent": {"450 nm": 61, "550 nm": 55, "633 nm": 58, "650 nm": 60}, "permittivity_at_633_nm": {"ε1": -5.9, "ε2": 12}, "dip_in_reflectance": {"wavelength_nm": 540, "reflectance_percent": 55}, "interband_ε2": {"0.5 eV": 52, "0.75 eV": 40, "1 eV": 37, "1.25 eV": 28, "1.5 eV": 23, "2 eV": 12, "3 eV": 5.4, "5 eV": 4.8}, "plasmonic_quality_−ε1/ε2_at_633_nm": 0.49, "colour_CIELAB": {"L*": 80, "a*": 2, "b*": -4, "C*": 4}, "sunlight_absorbed_by_an_opaque_piece_percent": 37, "daylight_through_a_10_nm_film_percent": 33, "width_of_hyperbolic_range_eV": 0.0, "absorption_of_a_small_sphere_in_water_um2_per_um3": {"400 to 700 nm": 27, "700 to 1350 nm": 5.7}, "mean_interband_ε2_from_800_to_2500_nm": 35}, "ground_state": {"method": "r²SCAN", "program": "dft", "energy_above_hull_meV_per_atom": 73, "magnetic_order": "none"}, "notes_on_the_results": {"notes": ["The free electrons' plasma energy is 3.18 eV (2.9 across c and 3.7 along c). The plasmon is given for light polarised along c, where the crystal conducts best. That polarisation's ε₁ first rises through zero at 4.18 eV, but with an ε₂ of 3.9 that is too damped to count as a plasmon. With such a loss a zero counts only if its width is under a fifth of its energy, and this one's width is 1.48 eV. The lowest zero that is sharp, or has little loss, is the plasmon at 10.33 eV.", "Up to 8 eV, the mean ε₂ of the transitions between bands has a local peak of 5.9 at 5.2 eV. For light polarised along c, the ε₂ of the transitions between bands is already over 1 at 0.3 eV, the lowest energy that is looked at, so no onset is given. A clear window, in which it stays under 1 just above the plasmon, is looked for only where the plasmon lies under 5 eV.", "At 633 nm, by axis, ε is −7.8 + 11i across c and −2.0 + 13i along c. Depending on the polarisation, it reflects 62% across c and 50% along c, a contrast of 12 points.", "Between 0.5 and 5 eV, a small sphere of it in water absorbs with its most prominent peak at 3.93 eV, where its cross-section for each volume is 98 μm² per μm³ and ε is −2.0 + 3.2i for the polarisation that absorbs most. The sphere's plasmon needs ε₁ near −3.5 and a small ε₂.", "From 4.54 eV to 5.18 eV, ε₁ is negative for one polarisation and positive for another, and that is the widest of several such stretches. But to count as hyperbolic it has to be larger in size than ε₂ in both, and no such range is 0.05 eV wide. Within that stretch it comes nearest at 4.92 eV, where ε is 1.2 + 4.2i across c and −0.97 + 5.3i along c."]}, "run_times": {"this_property": ["r²SCAN single point with independent-particle optics (4 atoms, 384 k-points, 192-point k-mesh for the optics, 92 bands, k·p interpolation between the k-points): 39 s on 4 vCPUs (AMD EPYC)."]}}